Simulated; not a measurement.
{"formula": "CrTiGeO6", "space_group": "P4_2nm", "property": "altermagnetism and spin splitting", "method": {"name": "r²SCAN+U (U = 1 eV on Cr and 1.4 eV on Ti)", "program": "dft", "known_error": "Its classing of a given order agreed with a second analysis for all 137 antiferromagnets in our tests, so it is as sure as the calculated order and structure."}, "notes": ["The remaining notes are on the crystal's structure and ground state.", "r²SCAN+U can choose the wrong magnetic order, or give one to a crystal that really has none."], "values": {"is_altermagnet": false, "largest_spin_moment_within_a_sphere_μB": 1.75, "best_other_order_less_best_altermagnet_meV_per_magnetic_atom": -8.3}, "structure": {"cell": {"a": 4.471, "c": 8.789}, "sites": [["Cr", "2a", 0, 0, 0], ["Ti", "2a", 0, 0, 0.3283], ["Ge", "2a", 0, 0, 0.6669], ["O", "4c", 0.1911, 0.1911, 0.8318], ["O", "4c", 0.199, 0.199, 0.5049], ["O", "4c", 0.2011, 0.2011, 0.1658]], "relaxed_in": "r²SCAN+U (U = 1 eV on Cr and 1.4 eV on Ti)", "starting_structure": "a calculated one from the Alexandria database"}, "ground_state": {"method": "r²SCAN+U", "program": "dft", "energy_above_hull_meV_per_atom": 49, "magnetic_order": "antiferromagnetic"}, "notes_on_the_results": {"notes": ["In the calculated order, spins are opposed in all of the Cr–Cr pairs at 4.47 Å and in half at 5.41 Å. The real crystal's pattern can be another.", "It isn't an altermagnet, since a translation takes one spin's atoms to the other's, which makes the two spins' bands the same at every k-point. Of the orders that were searched, the best altermagnet lies 8.3 meV per Cr higher. That compares the best order of each sort on the structure and k-points of the search's rougher runs, and so leaves out what each gains by relaxing.", "The remaining notes are on the crystal's structure and ground state.", "In our tests on oxides of tetravalent or pentavalent Cr, so narrow a gap in r²SCAN with a U was typically a quarter of HSE06's. So it may be several times too narrow, though the only one that we could set against measurement was too wide."]}}